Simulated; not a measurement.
{"formula": "Cs4AgI2Cl", "space_group": "P2/m", "property": "relaxed structure and formation energy", "method": {"name": "r²SCAN+rVV10", "program": "dft"}, "notes": ["A learned potential took the relaxation's first steps, and DFT finished it. No distortion of lower symmetry was looked for, except any that an order of spins or orbitals brings, so the crystal may be unstable against one.", "The values with spin–orbit coupling rest on a further run, with no atom moved. All the others leave it out.", "The hull is built from a list of measured and predicted phases of these elements, in the same method. Most of those were relaxed by a learned potential and then loosely by DFT, which in a few left the potential's cell as it was.", "In our tests the cohesive energies of 22 transition metals missed by 0.4 eV per atom on average, and a compound carries its elements' errors in proportion.", "A label such as Cs1 counts that element's sites, in the structure's order.", "The formation energy is relative to bcc Cs, fcc Ag, solid I₂ and Cl₂ molecules.", "Our list of phases has no other structure of this formula, so none was compared.", "r²SCAN+rVV10 puts Cu's and Ag's filled d levels too high, so such a compound's gap is typically 1 to 2 eV too narrow, and can close."], "values": {"formation_energy_eV_per_atom": -1.382, "energy_above_hull_meV_per_atom": 104, "cohesive_energy_eV_per_atom": 2.7, "band_gap_eV": 2.37, "gap_is_direct": false, "least_direct_gap_eV": 2.39, "density_g_per_cm3": 3.77, "volume_Å3_per_atom": 51.1, "magnetic_order": "none", "formation_energy_with_spin_orbit_eV_per_atom": -1.375, "band_gap_with_spin_orbit_eV": 2.36, "least_direct_gap_with_spin_orbit_eV": 2.39, "dimensions_of_bonding": 3, "is_polar": false, "nearest_neighbours_Å": {"Cs–Cl": 3.55, "Cs–Ag": 3.67, "Cs–I": 3.76}, "neighbours": {"Cs1": "2 Cl at 3.57 Å, 1 Ag at 3.67 Å and 3 I (1 at 3.76 and 2 at 3.86 Å)", "Cs2": "1 Cl at 3.55 Å, 2 Ag at 3.67 Å and 3 I (2 at 3.76 and 1 at 3.87 Å) [CsClI₃, with angles of 87, 88, 92 and 178°]", "Ag": "6 Cs at 3.67 Å [octahedron, angles 85 to 95°]", "I1": "6 Cs (4 at 3.86 and 2 at 3.87 Å)", "I2": "6 Cs at 3.76 Å", "Cl": "6 Cs (2 at 3.55 and 4 at 3.57 Å)"}, "lowest_mixture_of_other_formulas": [{"formula": "CsI", "space_group": "Pm-3m", "share_of_atoms": 0.5, "formation_energy_eV_per_atom": -1.802, "structure_is_from": "the Materials Project"}, {"formula": "CsCl", "space_group": "Pm-3m", "share_of_atoms": 0.25, "formation_energy_eV_per_atom": -2.341, "structure_is_from": "the Materials Project"}, {"formula": "Ag", "share_of_atoms": 0.125}, {"formula": "Cs", "share_of_atoms": 0.125}], "energy_above_that_mixture_meV_per_atom": 104}, "structure": {"cell": {"a": 9.1, "b": 5.231, "c": 9.097, "beta": 109.26}, "sites": [["Cs", "2m", 0.2268, 0, 0.7332], ["Cs", "2n", 0.2331, 0.5, 0.2549], ["Ag", "1a", 0, 0, 0], ["I", "1e", 0.5, 0.5, 0], ["I", "1g", 0.5, 0, 0.5], ["Cl", "1f", 0, 0.5, 0.5]], "relaxed_in": "r²SCAN+rVV10", "before_relaxation": {"source": "a calculated one from the Alexandria database", "space_group": "P2/m", "cell": {"a": 9.339, "b": 5.367, "c": 9.354, "beta": 109.19}, "sites": [["Cs", "2m", 0.2314, 0, 0.7349], ["Cs", "2n", 0.2368, 0.5, 0.2577], ["Ag", "1a", 0, 0, 0], ["I", "1e", 0.5, 0.5, 0], ["I", "1g", 0.5, 0, 0.5], ["Cl", "1f", 0, 0.5, 0.5]]}}, "notes_on_the_results": {"notes": ["No moments survive from a start with parallel spins.", "The band gap is indirect, from the zone-boundary point k = (0, 0.5, 0.5) to the zone-boundary point k = (0, 0, 0.5). The least direct gap lies at the zone-boundary point k = (0, 0.5, 0.5). Here k is in the reciprocal axes of the conventional cell."], "on_the_method": {"known_error": "On compounds with a large volume per atom in our tests, it missed measured formation enthalpies by 0.06 eV per atom and volumes by 1.7% on average. Its competing phases and elements may have used any of our builds. Put on one zero, their energies agreed within 0.13 meV per atom in nine of ten, but about one magnetic run in fifty ended in another state."}}, "run_times": {"relaxation_and_ground_state": ["The learned potential PET-MAD, first guess at the structure, which DFT may not use (8 atoms): 13 s on 4 vCPUs (Intel Xeon).", "r²SCAN+rVV10 single point, 2 runs (8 atoms): 11 s (16 k-points) and 26 s (32 k-points, spin-polarised) on 4 vCPUs (Intel Xeon).", "r²SCAN+rVV10 relaxation, 2 runs (8 atoms): 12 s (32 k-points, 6 steps) and 13 s (96 k-points, 2 steps) on 16 vCPUs (Intel Xeon).", "r²SCAN+rVV10 single point with band energies, 2 runs (8 atoms, 32 k-points): 14 s (bands at 77 k-points) and 16 s (bands at 49 k-points) on 16 vCPUs (Intel Xeon).", "r²SCAN+rVV10+SOC single point with band energies (8 atoms, 16 k-points, bands at 11 k-points): 14 s on 16 vCPUs (Intel Xeon).", "Together these used 22 vCPU-minutes."]}}